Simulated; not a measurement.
{"formula": "C15H16O4", "space_group": "P2_1", "property": "orbital make-up of the electronic states", "method": {"name": "r²SCAN+rVV10, with Löwdin's projections of the states", "program": "our DFT code", "known_error": "In our tests on 61 crystals, our DFT code and VASP agreed within 0.05 eV on a centre and 1 point on a share nine times in ten, but another choice of orbitals often changes a share by 10 to 60% of itself, and typically moves a centre by 0.1 eV, or by 0.3 for an early metal's d and 0.7 for a metal's p."}, "notes": ["Our DFT code projects the states on free atoms' orbitals, made orthogonal by Löwdin's method, and our own script averages over energy, so counts and shares are approximate.", "A shell's centre is the mean energy of the middle 80% of its filled states, over all its element's atoms, and its marks are the means around their 10% and 90% points. Its count includes its share of the bonds, so a formally empty shell has one too.", "What a shell has below the lowest energy that is counted, as in the 2s bands of N, O and F, is left out, so its count can be short.", "Energies are from the valence-band top, and states are counted down to −12 eV. A shell may have gaps between its marks, so its centre is a mean and needn't be a level. Weight in a distant band can pull a mark far out, and the centre too.", "The shares of the highest filled and the lowest empty state are means over any states that are degenerate with them. Those within 0.3 eV can differ, since a flatter band nearby can outweigh that state.", "The rest of the states lies in shells that aren't named, such as most elements' outer s, or in no orbital, as between the atoms.", "The remaining notes are on the crystal's structure and ground state.", "In a crystal of molecules, the gap in r²SCAN+rVV10 was typically 35 to 45% narrower than by G₀W₀ in our tests."], "values": {"filled_shells": {"C 2p": {"electrons_per_atom": 2.7, "centre_eV": -4.9, "lower_mark_eV": -9.3, "upper_mark_eV": -1.2}, "H 1s": {"electrons_per_atom": 0.7, "centre_eV": -5.53, "lower_mark_eV": -9.9, "upper_mark_eV": -2.5}, "O 2p": {"electrons_per_atom": 4.5, "centre_eV": -4.2, "lower_mark_eV": -8.2, "upper_mark_eV": -1.1}}, "shares_within_0.3_eV_of_the_valence_band_top_percent": {"C 2p": 93, "O 2p": 4, "H 1s": 1, "the rest": 1}, "shares_within_0.3_eV_of_the_conduction_band_bottom_percent": {"C 2p": 60, "O 2p": 30, "H 1s": 4, "the rest": 6}, "shares_of_the_highest_filled_state_percent": {"C 2p": 96, "O 2p": 2, "H 1s": 1, "the rest": 1}, "shares_of_the_lowest_empty_state_percent": {"C 2p": 61, "O 2p": 29, "H 1s": 5, "the rest": 5}}, "structure": {"cell": {"a": 4.849, "b": 8.444, "c": 15.434, "beta": 93.68}, "sites": [["C", "2a", 0.013, -0.004, 0.3684], ["C", "2a", 0.0171, 0.3282, 0.1515], ["C", "2a", 0.0305, 1, 0.8253], ["C", "2a", 0.0803, 0.5126, 0.5484], ["C", "2a", 0.0821, 0.117, 0.8953], ["C", "2a", 0.1084, 0.2537, 0.2947], ["C", "2a", 0.1049, 0.3793, 0.686], ["C", "2a", 0.2304, 0.1045, 0.3371], ["C", "2a", 0.2601, 0.426, 0.182], ["C", "2a", 0.2878, 0.4148, 0.5205], ["C", "2a", 0.3134, 0.2819, 0.6586], ["C", "2a", 0.3319, 0.3702, 0.2713], ["C", "2a", 0.3671, 0.3373, 0.9388], ["C", "2a", 0.405, 0.2992, 0.5756], ["C", "2a", 0.4578, 0.9541, 0.1068], ["H", "2a", 0.0276, 0.8124, 0.6609], ["H", "2a", 0.0189, 0.7861, 0.9146], ["H", "2a", -0.0114, 0.6025, 0.5052], ["H", "2a", 0.0338, 0.366, 0.7508], ["H", "2a", 0.1332, 0.0208, 0.7661], ["H", "2a", 0.18, 0.3919, 0.9604], ["H", "2a", 0.3556, 0.0441, 0.2909], ["H", "2a", 0.2815, 0.8953, 0.1335], ["H", "2a", 0.3702, 0.1436, 0.3912], ["H", "2a", 0.362, 0.4291, 0.4562], ["H", "2a", 0.4107, 0.4743, 0.1407], ["H", "2a", 0.406, 0.1932, 0.702], ["H", "2a", 0.3771, 0.0431, 0.0607], ["H", "2a", 0.4213, 0.5136, 0.8408], ["H", "2a", 0.4806, 0.2817, 0.9943], ["H", "2a", 0.4313, 0.7242, 0.4459], ["O", "2a", 0.0433, 0.6254, 0.0391], ["O", "2a", 0.0473, 0.7178, 0.7854], ["O", "2a", 0.2899, 0.2129, 0.8767], ["O", "2a", 0.4694, 0.9068, 0.6814]], "relaxed_in": "r²SCAN+rVV10", "starting_structure": "a measured one from the Crystallography Open Database"}, "ground_state": {"method": "r²SCAN+rVV10", "program": "our DFT code", "energy_above_hull_meV_per_atom": 217, "magnetic_order": "none"}, "notes_on_the_results": {"notes": ["The remaining notes are on the crystal's structure and ground state.", "Its volume ends 6% smaller than in the measured structure from which it began. The calculation leaves out thermal and zero-point expansion."]}, "run_times": {"this_property": ["Our DFT code, r²SCAN+rVV10 single point with density of states (70 atoms, 45 k-points, 336-point k-mesh for the density of states): 2.6 min on 16 vCPUs (AMD EPYC)."]}}